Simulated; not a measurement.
{"formula": "Fe3Ge", "space_group": "Fm-3m", "property": "lattice thermal conductivity", "of": {"temperature_K": 300}, "method": {"name": "harmonic phonons by finite displacements in r²SCAN", "program": "Our DFT code for the forces and phonopy 4.13 for the interpolation, with our own scripts for the force constants and sums", "known_error": "In our tests of r²SCAN, 11 of 136 crystals with a measured structure had an imaginary mode, and in 7 crystals whose lowest mode was at 20i to 73i cm⁻¹, VASP's lay within 9 cm⁻¹ of it."}, "notes": ["The electrons are smeared by 0.15 eV, which weakens any anomaly that comes from the Fermi surface.", "The k-points can move a metal's low modes far: in our tests a denser mesh raised one by half in one metal, and made a large imaginary one real in another.", "Wavevectors q are in the reciprocal axes of the conventional cell.", "The remaining notes are on the crystal's structure and ground state.", "A real form can lie above another if it is made at high pressure or temperature. DFT can also misrank two forms, as r²SCAN puts rutile above anatase, and hcp Co above bcc.", "r²SCAN puts the magnetic metals Cr, Fe and Co too low in energy beside many of their compounds, so one that has been made can seem unstable, most of all where that element is among its competing phases.", "r²SCAN can give a metal moments that are too large, or that the real one lacks, and can choose the wrong order."], "values": {"conductivity_W_per_m_K": null}, "structure": {"cell": {"a": 5.753}, "sites": [["Fe", "4a", 0, 0, 0], ["Fe", "8c", 0.25, 0.25, 0.25], ["Ge", "4b", 0.5, 0.5, 0.5]], "relaxed_in": "r²SCAN", "starting_structure": "a calculated one from the Materials Project"}, "ground_state": {"method": "r²SCAN", "program": "our DFT code", "energy_above_hull_meV_per_atom": 65, "magnetic_order": "ferromagnetic"}, "notes_on_the_results": {"notes": ["No conductivity was calculated, since the Boltzmann equation needs every phonon to be real.", "There are imaginary modes at 1 of the 4 wavevectors that were calculated. The lowest calculated mode is 34i cm⁻¹ at q = (1/3, 1/3, 0). It has 66% of its kinetic energy on Fe and 34% on Ge, and moves the atoms mostly across the wavevector. So in r²SCAN the crystal would distort at 0 K, but that functional can invent such a mode in a magnetic metal. In our test it gave a stable ferromagnet (hcp Co) a mode of about 250i cm⁻¹ in two codes, where PBEsol has a real one at 266 cm⁻¹.", "The remaining notes are on the crystal's structure and ground state.", "The crystal lies 65 meV per atom above another structure of this formula, one from the Materials Project in space group Pm-3m."]}, "run_times": {"this_property": ["Our DFT code, r²SCAN single point (4 atoms, 14×14×14 k-mesh, spin-polarised): 9 s on 4 vCPUs (AMD EPYC).", "Our DFT code, r²SCAN single point, 9 runs (spin-polarised): from 28 s (4 atoms, 14×14×14 k-mesh) to 7.0 min (24 atoms, 480 k-points) on 16 vCPUs (AMD EPYC), summing to 19 min.", "phonopy, phonon spectrum and thermal properties from given force constants (4 atoms): 2 s on 4 vCPUs (Intel Xeon).", "phonopy, phonon density of states from given force constants (4 atoms): 2 s on 4 vCPUs (Intel Xeon).", "Together these used 5.0 vCPU-hours."]}}